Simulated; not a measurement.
{"formula": "La2Pd4CuSb3", "space_group": "P-4m2", "property": "optical response and colour of a metal", "method": {"name": "r²SCAN", "program": "dft", "known_error": "In our tests on 21 metals, its reflectance near 633 nm missed the measured one by 4 percentage points in the median, but by 19 to 28 in copper, TiN and AuAl₂, and in an earlier test by 38 in VN."}, "notes": ["The spectrum is that of independent particles, without local fields or spin–orbit coupling. The free electrons' damping isn't calculated, but taken as 0.1 eV. The transitions between bands are smeared by 0.1 eV, and their lifetimes, which would smooth peaks and dips, are left out.", "A reflectance is a flat surface's at normal incidence, and the colour is that of its mirror reflection in daylight. They and ε are means over polarisations. The film is free-standing and has that mean ε, and the sunlight is AM1.5G. The sphere is far smaller than the wavelength, and a value for a range is a mean over photon energy.", "r²SCAN misplaces the f levels of La, so the transitions from or to them are unreliable.", "The lowest plasmon is taken as the first energy at which ε₁ rises through zero with an ε₂ under 2, or under 5 if that zero is sharp. The strongest peak of energy loss can lie far higher. Over 8 eV ε₁ often grazes zero, so the plasmon can be many eV wide, and another zero could have counted. Its energy hasn't been tested against measurement."], "values": {"unscreened_plasma_energy_of_free_electrons_eV": 3.48, "least_unscreened_plasma_energy_over_polarisations_eV": 2.08, "polarisation_of_plasmon_and_onset": "across c", "lowest_plasmon_eV": 12.62, "interband_onset_eV": null, "reflectance_percent": {"450 nm": 40, "550 nm": 47, "633 nm": 45, "650 nm": 45}, "permittivity_at_633_nm": {"ε1": 3.7, "ε2": 13}, "interband_ε2": {"0.5 eV": 61, "0.75 eV": 40, "1 eV": 20, "1.25 eV": 19, "1.5 eV": 16, "2 eV": 13, "3 eV": 10, "5 eV": 6.9}, "colour_CIELAB": {"L*": 74, "a*": -4, "b*": 6, "C*": 7}, "sunlight_absorbed_by_an_opaque_piece_percent": 48, "daylight_through_a_10_nm_film_percent": 31, "width_of_hyperbolic_range_eV": 0.0, "absorption_of_a_small_sphere_in_water_um2_per_um3": {"400 to 700 nm": 19, "700 to 1350 nm": 8.0}, "mean_interband_ε2_from_800_to_2500_nm": 30}, "structure": {"cell": {"a": 4.552, "c": 10.465}, "sites": [["La", "2g", 0, 0.5, 0.249], ["Pd", "1a", 0, 0, 0], ["Pd", "1b", 0.5, 0.5, 0], ["Pd", "2g", 0, 0.5, 0.6167], ["Cu", "1c", 0.5, 0.5, 0.5], ["Sb", "1d", 0, 0, 0.5], ["Sb", "2g", 0, 0.5, 0.8645]], "relaxed_in": "r²SCAN", "starting_structure": "a calculated one from the Alexandria database"}, "ground_state": {"method": "r²SCAN", "program": "dft", "energy_above_hull_meV_per_atom": 16, "magnetic_order": "none"}, "notes_on_the_results": {"notes": ["The free electrons' plasma energy is 3.48 eV (4.0 across c and 2.1 along c). The plasmon is given for light polarised across c, where the crystal conducts best. That polarisation's ε₁ first rises through zero at 1.39 eV, but with an ε₂ of 15 that is too damped to count as a plasmon. The lowest zero that is sharp, or has little loss, is the plasmon at 12.62 eV.", "Up to 8 eV, the mean ε₂ of the transitions between bands has a local peak of 66 at 0.6 eV. For light polarised across c, the ε₂ of the transitions between bands is already over 1 at 0.3 eV, the lowest energy that is looked at, so no onset is given. A clear window, in which it stays under 1 just above the plasmon, is looked for only where the plasmon lies under 5 eV.", "At 633 nm, by axis, ε is 7.1 + 14i across c and −3.1 + 12i along c. Depending on the polarisation, it reflects 42% across c and 51% along c, a contrast of 9 points.", "The absorption of a small sphere of it in water has no strong, clear peak between 0.5 and 5 eV, but rises to 62 μm² per μm³ by 5 eV. The sphere's plasmon needs ε₁ near −3.5 and a small ε₂.", "From 1.40 eV to 2.29 eV, ε₁ is negative for one polarisation and positive for another, and that is the widest of several such stretches. But to count as hyperbolic it has to be larger in size than ε₂ in both, and no such range is 0.05 eV wide. Within that stretch it comes nearest at 1.84 eV, where ε is 5.5 + 12i across c and −4.6 + 14i along c."]}, "run_times": {"this_property": ["r²SCAN single point with independent-particle optics (10 atoms, 294 k-points, 147-point k-mesh for the optics, 187 bands, k·p interpolation between the k-points): 2.0 min on 4 vCPUs (AMD EPYC)."]}}